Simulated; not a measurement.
{"formula": "CoSb2O6", "space_group": "P4_2/mnm", "property": "sound speeds, the Debye temperature, and rough estimates of the thermal conductivity", "method": {"name": "Christoffel's equation for sound, starting from the crystal as relaxed in rev-vdW-DF2", "program": "VASP 6.6.1", "in_general": "The elastic constants, from strained cells in the ground state's own method, give the speeds and the Debye temperature. Cahill's model gives the conductivity of a glass, and Slack's formula a rough one for the crystal, with no scattering calculated and the anharmonicity guessed from Poisson's ratio. In our test on 51 measured crystals, with r²SCAN's elastic constants, Slack's was typically off by a factor of 2.6, either way. The ground state's own program gives the stresses. Our own scripts fit the elastic constants to them, and apply the published formulas.", "caveats": ["The ground state's runs didn't search the filling of the open d or f shell, so a state of lower energy, perhaps with a gap, may have been missed."]}, "structure": {"cell": {"a": 4.688, "c": 9.461}, "sites": [["Co", "2a", 0, 0, 0], ["Sb", "4e", 0, 0, 0.3326], ["O", "4f", 0.3052, 0.3052, 0], ["O", "8j", 0.3047, 0.3047, 0.331]], "relaxed_in": "rev-vdW-DF2", "starting_structure": "a measured one from the Crystallography Open Database"}, "values": {"longitudinal_sound_speed_of_a_polycrystal_in_km/s": null, "shear_sound_speed_of_a_polycrystal_in_km/s": null, "Debye_mean_of_the_sound_speeds_in_km/s": null, "highest_sound_speed_in_any_direction_in_km/s": null, "lowest_sound_speed_in_any_direction_in_km/s": null, "acoustic_impedance_of_a_polycrystal_in_MRayl": null, "Debye_temperature_from_the_elastic_constants_in_K": null, "least_lattice_thermal_conductivity_at_300_K_by_Cahill's_model_in_W/(m_K)": null, "lattice_thermal_conductivity_at_300_K_by_Slack's_formula_in_W/(m_K)": null}, "notes_on_the_results": {"notes": ["Sound, from the elastic constants by VASP's rev-vdW-DF2: not settled, since a strained cell's calculation failed."]}, "run_times": {"this_calculation": ["The learned potential PET-OMat, finite-difference Hessian to precondition DFT's relaxation, 2 runs (36 atoms): 16 s each on 4 vCPUs (AMD EPYC).", "VASP, rev-vdW-DF2 relaxation in a fixed cell for the elastic constants (36 atoms, 432 k-points, spin-polarised, 5 steps): 8.3 h on 32 vCPUs (AMD EPYC).", "VASP, rev-vdW-DF2 relaxation in a fixed cell for the elastic constants, unfinished (36 atoms, 432 k-points, spin-polarised): 10 h on 32 vCPUs (Intel Xeon).", "Together these used 584 vCPU-hours."]}}